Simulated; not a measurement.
{"series": "Rh(C2H4)(Cp)* → Rh(C2H4)* + (Cp)* (Cp is cyclopentadienyl, C5H5), on the clean faces of conductors", "what_changes": "the face", "about": "These values are gathered from the members' own records, and the series may have further members that aren't given here. A pair of members is compared in the methods that have both. The methods disagree on it if two put it in opposite orders, each by more than any stated margin, and it's otherwise too close to tell if one is within that margin. Signs are counted likewise. A percentage is null where the mean size is within the margin. Agreement between methods doesn't show that they're right.", "quantities": [{"quantity": "the reaction's energy, in eV", "methods_and_checks": ["Plane-wave PAW DFT. rev-vdW-DF2 made the structures and vibrations, from starts that learned potentials proposed, and r²SCAN+rVV10, optB88-vdW and RPBE are single points on those structures. optB88-vdW is close kin to rev-vdW-DF2, so their agreement shows little, and RPBE has no dispersion, so it binds large fragments too weakly. A star marks what is adsorbed. Each fragment is alone in its cell on a clean face, where a film that grows is crowded and rough. Energies are electronic, with no zero-point energy unless they say so. Against 9 binding energies of H, O and small molecules on Ru, Rh and Ir, derived from measurements, the mean absolute error was 0.33 eV (29% of the mean size) in rev-vdW-DF2, 0.49 (43%) in r²SCAN+rVV10, 0.33 (29%) in optB88-vdW and 0.29 (25%) in RPBE. In rev-vdW-DF2, all of them were too strong. RPBE's error is mostly that of NH₃ and two alkanes, which it binds too weakly or not at all. In rev-vdW-DF2, 7 differences between them of over 0.2 eV (0.61 on average) were 25% off, and 100% had the right sign. So rev-vdW-DF2 missed our pass mark (0.2 eV and 25%, with differences under 50% off and 85% right in sign). Trends between faces are barely tested. No measured case had a halogen, a precursor or a large ligand, or was on Mo or a compound. In all 26 whole reactions that were checked against tabulated enthalpies (of metal halides, carbonyls and RuO₄), all four methods put the way from the gaseous precursor to the film too far uphill, by a mean 1.6 to 1.9 eV a molecule (47% to 57% of the mean size). Their spread doesn't show this error, and how it's shared among the steps is unknown."], "members": [{"member": "MnP-type RhSi(011)", "rev-vdW-DF2": 0.01, "r²SCAN+rVV10": 0.1, "optB88-vdW": -0.03, "RPBE": -0.02}, {"member": "Rh(100)", "note": "Rh(C2H4)(Cp)* is 0.37 eV higher in rev-vdW-DF2 in the lowest pose found with no bond past the usual limit. Rh(C2H4)(Cp)* has a pose 0.18 eV lower in rev-vdW-DF2 that counts as broken, though its Rh–C distance is only 2.74 Å, so its energy depends on where a bond is taken to end.", "rev-vdW-DF2": -0.3, "r²SCAN+rVV10": -0.2, "optB88-vdW": -0.39, "RPBE": -0.73}, {"member": "Rh(111)", "note": "Rh(C2H4)(Cp)* has a ring that lies on the slab, and holds its Rh by only one carbon, so it's well on the way to splitting.", "rev-vdW-DF2": -0.36, "r²SCAN+rVV10": -0.31, "optB88-vdW": -0.39, "RPBE": -0.72}, {"member": "Rh(211)", "note": "Rh(C2H4)(Cp)* has a ring that lies on the slab, and holds its Rh by only one carbon, so it's well on the way to splitting.", "rev-vdW-DF2": -0.62, "r²SCAN+rVV10": -0.62, "optB88-vdW": -0.61, "RPBE": -0.88}, {"member": "RhAl(110)", "rev-vdW-DF2": 0.07, "r²SCAN+rVV10": 0.11, "optB88-vdW": 0.0, "RPBE": -0.19}], "agreement": {"margin": 0.05, "all methods but RPBE": {"on_each_member's_sign": {"agree": 3, "disagree": 0, "too_close_to_tell": 2}, "on_each_pair's_order": {"agree": 8, "disagree": 0, "too_close_to_tell": 2}}, "all methods": {"on_each_member's_sign": {"agree": 3, "disagree": 1, "too_close_to_tell": 1}, "on_each_pair's_order": {"agree": 8, "disagree": 1, "too_close_to_tell": 1}}, "r²SCAN+rVV10 against rev-vdW-DF2": {"on_each_member's_sign": {"agree": 4, "disagree": 0, "too_close_to_tell": 1}, "on_each_pair's_order": {"agree": 9, "disagree": 0, "too_close_to_tell": 1}, "mean_difference": 0.056, "mean_absolute_difference_as_percent_of_the_mean_size": 20.6, "mean_absolute_difference_in_changes_between_members_as_percent_of_their_mean_size": 14.3}, "optB88-vdW against rev-vdW-DF2": {"on_each_member's_sign": {"agree": 3, "disagree": 0, "too_close_to_tell": 2}, "on_each_pair's_order": {"agree": 8, "disagree": 0, "too_close_to_tell": 2}, "mean_difference": -0.044, "mean_absolute_difference_as_percent_of_the_mean_size": 17.6, "mean_absolute_difference_in_changes_between_members_as_percent_of_their_mean_size": 13.7}, "RPBE against rev-vdW-DF2": {"on_each_member's_sign": {"agree": 3, "disagree": 1, "too_close_to_tell": 1}, "on_each_pair's_order": {"agree": 8, "disagree": 1, "too_close_to_tell": 1}, "mean_difference": -0.268, "mean_absolute_difference_as_percent_of_the_mean_size": 98.5, "mean_absolute_difference_in_changes_between_members_as_percent_of_their_mean_size": 51.4}}}, {"quantity": "the barrier, as the rise from the reactants to the highest of them, the top and the products, in eV", "methods_and_checks": ["Plane-wave PAW DFT. rev-vdW-DF2 made the structures and vibrations, from starts that learned potentials proposed, and r²SCAN+rVV10, optB88-vdW and RPBE are single points on those structures. optB88-vdW is close kin to rev-vdW-DF2, so their agreement shows little, and RPBE has no dispersion, so it binds large fragments too weakly. A star marks what is adsorbed. Each fragment is alone in its cell on a clean face, where a film that grows is crowded and rough. Energies are electronic, with no zero-point energy unless they say so. Against 15 barriers of small molecules on Ru, Rh, Ir and NiAl, derived from measurements (three are those of functionals that match molecular beams, one of them RPBE), the mean absolute error was 0.41 eV (46% of the mean size) in rev-vdW-DF2, 0.50 (55%) in r²SCAN+rVV10, 0.35 (39%) in optB88-vdW and 0.16 (18%) in RPBE. On average rev-vdW-DF2 put the 7 from the gas 0.56 eV (77%) too low, the 5 splittings on the surface 0.29 eV (31%) too low and the 3 recombinations 0.28 eV (22%) too high. In rev-vdW-DF2, 29 differences between them of over 0.2 eV (0.87 on average) were 58% off, and 86% had the right sign. So rev-vdW-DF2 missed our pass mark (0.2 eV and 25%, with differences under 50% off and 85% right in sign). RPBE met it. Trends between faces are barely tested. No measured case had a halogen, a precursor or a large ligand, or was on Mo or a silicide. In all 26 whole reactions that were checked against tabulated enthalpies (of metal halides, carbonyls and RuO₄), all four methods put the way from the gaseous precursor to the film too far uphill, by a mean 1.6 to 1.9 eV a molecule (47% to 57% of the mean size). Their spread doesn't show this error, and how it's shared among the steps is unknown."], "members": [{"member": "MnP-type RhSi(011)", "rev-vdW-DF2": 0.55, "r²SCAN+rVV10": 0.64, "optB88-vdW": 0.47, "RPBE": 0.64}, {"member": "Rh(100)", "note": "Rh(C2H4)(Cp)* is 0.37 eV higher in rev-vdW-DF2 in the lowest pose found with no bond past the usual limit. Rh(C2H4)(Cp)* has a pose 0.18 eV lower in rev-vdW-DF2 that counts as broken, though its Rh–C distance is only 2.74 Å, so its energy depends on where a bond is taken to end. ", "rev-vdW-DF2": 0.75, "r²SCAN+rVV10": 0.83, "optB88-vdW": 0.67, "RPBE": 0.45}, {"member": "Rh(111)", "note": "Rh(C2H4)(Cp)* has a ring that lies on the slab, and holds its Rh by only one carbon, so it's well on the way to splitting.", "rev-vdW-DF2": 0.09, "r²SCAN+rVV10": 0.09, "optB88-vdW": 0.11, "RPBE": 0.04}, {"member": "Rh(211)", "note": "On the lowest proposed path DFT found no saddle, and its start relaxed straight to the products. Rh(C2H4)(Cp)* has a ring that lies on the slab, and holds its Rh by only one carbon, so it's well on the way to splitting.", "rev-vdW-DF2": 0.03, "r²SCAN+rVV10": 0.05, "optB88-vdW": 0.04, "RPBE": 0.08}, {"member": "RhAl(110)", "rev-vdW-DF2": 0.41, "r²SCAN+rVV10": 0.45, "optB88-vdW": 0.3, "RPBE": 0.27}], "agreement": {"margin": 0.05, "all methods but RPBE": {"on_each_member's_sign": {"agree": 4, "disagree": 0, "too_close_to_tell": 1}, "on_each_pair's_order": {"agree": 9, "disagree": 0, "too_close_to_tell": 1}}, "all methods": {"on_each_member's_sign": {"agree": 3, "disagree": 0, "too_close_to_tell": 2}, "on_each_pair's_order": {"agree": 8, "disagree": 1, "too_close_to_tell": 1}}, "r²SCAN+rVV10 against rev-vdW-DF2": {"on_each_member's_sign": {"agree": 4, "disagree": 0, "too_close_to_tell": 1}, "on_each_pair's_order": {"agree": 9, "disagree": 0, "too_close_to_tell": 1}, "mean_difference": 0.046, "mean_absolute_difference_as_percent_of_the_mean_size": 12.6, "mean_absolute_difference_in_changes_between_members_as_percent_of_their_mean_size": 12.6}, "optB88-vdW against rev-vdW-DF2": {"on_each_member's_sign": {"agree": 4, "disagree": 0, "too_close_to_tell": 1}, "on_each_pair's_order": {"agree": 10, "disagree": 0}, "mean_difference": -0.048, "mean_absolute_difference_as_percent_of_the_mean_size": 16.4, "mean_absolute_difference_in_changes_between_members_as_percent_of_their_mean_size": 18.4}, "RPBE against rev-vdW-DF2": {"on_each_member's_sign": {"agree": 3, "disagree": 0, "too_close_to_tell": 2}, "on_each_pair's_order": {"agree": 8, "disagree": 1, "too_close_to_tell": 1}, "mean_difference": -0.07, "mean_absolute_difference_as_percent_of_the_mean_size": 34.4, "mean_absolute_difference_in_changes_between_members_as_percent_of_their_mean_size": 51.1}}}]}